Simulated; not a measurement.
{"formula": "Er2CdS4", "space_group": "Fd-3m", "property": "lattice thermal conductivity", "of": {"temperature_K": 300}, "method": {"name": "the phonons' Boltzmann equation with three-phonon, four-phonon and isotope scattering, and wave-like tunnelling between branches, on forces from r²SCAN", "program": "Our DFT code, phono3py 4.13 and FourPhonon 1.3, with our own scripts for the force constants", "known_error": "In our test of r²SCAN near 300 K on 44 crystals that are bonded in three dimensions, it lay typically 13% above single crystals' measured values and 50% above polycrystals', and one in ten was off by a factor of 2."}, "notes": ["The conductivity is a mean over directions, for the perfect lattice as it is at 0 K, whether or not that survives to this temperature.", "The force constants were fitted to the forces in 44 randomly displaced supercells, with Born charges found by perturbation theory in our DFT code with r²SCAN.", "The strongest bonds set the cubic forces' share, which says little of a loosely held atom.", "The carriers' medians are weighted by the heat that each mode carries, and that of the free path needn't be the product of the other two. These medians follow whichever modes still carry the heat, so more scattering can raise them.", "Branches are counted from the lowest at each wavevector.", "The phonons' mesh has 729 wavevectors, and a listed mode's share of the heat is that of all its equivalent wavevectors together. The modes nearest Γ also stand for the longer waves that the mesh misses, so their shares, and those of the lowest frequencies, depend on the mesh.", "Tunnelling between branches is in the conductivity, and is left out of the shares of the heat and of the medians.", "The 4f levels of Er, which scatter phonons and hold heat in a real crystal, are left out.", "Wavevectors q are in the reciprocal axes of the conventional cell.", "Our tests of these vibrations against measurement had no crystal with a partly filled 4f shell in the core.", "The remaining notes are on the crystal's structure and ground state.", "Er is calculated as trivalent, with its 4f electrons held in the core, so their moment and levels are left out. Its PAW file is pslibrary's, regenerated with an added f projector that was set by agreement with VASP.", "The gap in r²SCAN is typically 20 to 30% too narrow, by our tests."], "caution": "The crystal's structure or ground state is in some doubt; see the notes after the results.", "values": {"conductivity_W_per_m_K": 6.4, "isotopically_pure_conductivity_W_per_m_K": 6.5, "conductivity_in_100_nm_grains_W_per_m_K": 2.7, "frequency_below_which_heat_is_carried_in_100_nm_grains_cm-1": {"50%": 46, "90%": 115}, "percent_of_heat_by_the_lowest_three_branches_in_100_nm_grains": 58, "lattice_thermal_diffusivity_mm2_per_s": 4.2, "isochoric_heat_capacity_MJ_per_m3_K": 1.55, "heat_carriers": {"median_free_path_nm": 160, "median_speed_km_per_s": 2.1, "median_lifetime_ps": 72, "percent_of_heat_capacity_that_carries_half_the_heat": 0.44}, "frequency_below_which_heat_is_carried_cm-1": {"50%": 27, "90%": 89}, "percent_of_heat_by_frequency_cm-1": {"0 to 20": 25, "20 to 40": 40, "40 to 60": 17, "60 to 80": 6, "80 to 100": 6, "100 to 120": 3, "over 120": 4}, "percent_of_heat_by_branch": {"1": 27, "2": 31, "3": 21, "4": 1, "5": 2, "6": 5, "7 to 42": 13}, "modes_that_carry_the_most_heat": [{"branch": 3, "at": "q = (1/9, 1/9, 1/9)", "equivalent_wavevectors": 8, "frequency_cm-1": 26, "speed_km_per_s": 4.5, "lifetime_ps": 140, "percent_of_heat": 10.3}, {"branch": 2, "at": "q = (1/9, 1/9, 1/9)", "equivalent_wavevectors": 8, "frequency_cm-1": 11, "speed_km_per_s": 1.9, "lifetime_ps": 460, "percent_of_heat": 6.5}, {"branch": 1, "at": "q = (1/9, 1/9, 1/9)", "equivalent_wavevectors": 8, "frequency_cm-1": 11, "speed_km_per_s": 1.9, "lifetime_ps": 460, "percent_of_heat": 6.5}, {"branch": 2, "at": "q = (2/9, 0, 0)", "equivalent_wavevectors": 6, "frequency_cm-1": 16, "speed_km_per_s": 2.3, "lifetime_ps": 380, "percent_of_heat": 5.3}, {"branch": 1, "at": "q = (2/9, 0, 0)", "equivalent_wavevectors": 6, "frequency_cm-1": 16, "speed_km_per_s": 2.3, "lifetime_ps": 380, "percent_of_heat": 5.3}, {"branch": 3, "at": "q = (2/9, 0, 0)", "equivalent_wavevectors": 6, "frequency_cm-1": 27, "speed_km_per_s": 4.1, "lifetime_ps": 92, "percent_of_heat": 4.0}, {"branch": 3, "at": "q = (2/9, 2/9, 0)", "equivalent_wavevectors": 12, "frequency_cm-1": 41, "speed_km_per_s": 3.9, "lifetime_ps": 50, "percent_of_heat": 3.4}, {"branch": 2, "at": "q = (2/9, 2/9, 0)", "equivalent_wavevectors": 12, "frequency_cm-1": 22, "speed_km_per_s": 2.3, "lifetime_ps": 140, "percent_of_heat": 3.1}], "heat_capacity_weighted_anharmonic_linewidth_percent_of_frequency": 1.7, "cubic_forces_at_classical_thermal_displacements_percent_of_harmonic": 20, "four_phonon_percent_of_heat_carrying_phonons_scattering": 10, "tunnelling_percent_of_conductivity": 3}, "structure": {"origin_choice": 2, "cell": {"a": 11.155}, "sites": [["Er", "16c", 0, 0, 0], ["Cd", "8b", 0.375, 0.375, 0.375], ["S", "32e", 0.2425, 0.2425, 0.2425]], "relaxed_in": "r²SCAN", "starting_structure": "a measured one from the Crystallography Open Database"}, "ground_state": {"method": "r²SCAN", "program": "our DFT code", "energy_above_hull_meV_per_atom": 0, "magnetic_order_without_4f_moments": "none"}, "notes_on_the_results": {"notes": ["The conductivity would be 11% higher without four-phonon scattering, and unchanged in the relaxation-time approximation.", "Our own correction for the longest sound waves, which phono3py's mesh samples poorly, gives 17% of the conductivity.", "The grains' walls are taken to scatter every phonon. The conductivity in grains includes 0.15 W/(m K) of tunnelling, which was calculated again with the walls' scattering added to the modes' widths.", "Tunnelling isn't calculated again for the mean values without four-phonon scattering and with one isotope of each element, but is held at 0.20 W/(m K).", "By the fitted force constants, the lowest optical mode at Γ is 48 cm⁻¹, with 86% of its kinetic energy on Er and 14% on S; and the lowest mode of the waves that double the cell, at L, is 37 cm⁻¹, moving the atoms mostly across the wavevector, with 68% of its kinetic energy on Er, 19% on S and 13% on Cd. Under 40 cm⁻¹ the fit can be off by tens of cm⁻¹, and can hide a weak instability. A mode can be low because its atoms are heavy, so these shares needn't show which atom is held most loosely.", "A separate calculation of its harmonic spectrum, by frozen waves, found no imaginary mode at its own wavevectors.", "The remaining notes are on the crystal's structure and ground state.", "Learned potentials relaxed some other structures of this formula and put them higher, and DFT didn't calculate them, so one may still be lower."]}, "run_times": {"this_property": ["Drawing of randomly displaced supercells: 1 s on 4 vCPUs (AMD EPYC).", "Our DFT code, r²SCAN single point, 6 runs (42 atoms, 4 k-points): 15 to 18 s each on 4 vCPUs (AMD EPYC), summing to 98 s.", "Our DFT code, r²SCAN single point, 42 runs: from 9 s (56 atoms, 4 k-points) to 33 s (70 atoms, 12 k-points) on 16 vCPUs (AMD EPYC), summing to 11 min.", "Our DFT code, r²SCAN DFPT permittivity and Born charges with their ground state (14 atoms, 4×4×4 k-mesh, 6×6×6 k-mesh for the field's response in a reduced basis): 63 s on 16 vCPUs (AMD EPYC).", "phono3py and FourPhonon, phonon Boltzmann transport with three-phonon scattering and randomly sampled four-phonon processes, after a fit of force constants to given forces (14 atoms, 729 three-phonon q-points): 90 s on 16 vCPUs (AMD EPYC).", "Together these used 3.8 vCPU-hours."]}}